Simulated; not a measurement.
{"material": "amorphous SiO₂/largely crystalline HfO₂ with an oxide layer of 75% Li and 25% Ca", "family": "dipole layers between amorphous silica and largely crystalline hafnia", "design": {"dopant": "Li", "codopant": "Ca", "share": 25}, "added_cations_1e14_per_cm2": {"Ca": 1.81, "Li": 5.44}, "method": "Learned potentials made this structure. NEP89 quenched the two films, and PET-MAD relaxed them, and then, with every mass set to 25 u, melted the middle of the stack at 5000 K, held it at 3200 K for 4.5 ps, cooled it to 1400 K in 9 ps and then to 100 K, and relaxed it. r²SCAN at 500 eV (PAW, Γ point, dipole correction) then relaxed it for up to 12 steps, towards 0.12 eV/Å. Atoms tagged 0 stayed where the potentials put them, and those tagged 2 moved as one body. The undoped stacks' and crystalline oxides' values were calculated beforehand in the DFT code, with the same PAW files. A threshold shift is the vacuum step of a blank, which is the same stack with a layer of HfO₂, less this stack's.", "check_against_measurements": "This method missed its check: for six elements, differences between mean shifts were 0.32 V off, where 0.25 was allowed and predicting no change gives 0.44. That supports a large change's direction, and not its size. The other quantities are unchecked. No measured shift was compared for Ca. No measured shift was compared for Li.", "limits": "There is no silicon channel, gate metal or fixed charge, and the layer was put at the interface by hand. The potentials have no explicit long-range electrostatics. PET-MAD's energies favour large dipoles more than r²SCAN's do, so it probably exaggerates differences between layers. The slab's free faces can set its gap. The melt's height is fixed by an assumed volume for each oxide, which the added thickness mostly repeats.", "note": "This is one small glass. Its step scatters from glass to glass by 0.6 to 1.2 V, depending on the layer, so only the mean of many is a prediction. A state's shares are as the DFT code divides it among the atoms, and another division would give other shares.", "zero_of_the_shifts": "The blank only adds HfO₂ to HfO₂, which should shift nothing, yet its vacuum step lies 0.26 ± 0.05 V from that of the stack with no layer, for an unknown cause. So the zero of these shifts is unsure by about that much, and those from the blank were mostly more negative than the measured ones.", "threshold_shift_of_all_cells_V": {"mean": -0.872, "standard_error": 0.086, "cells": 127, "mean_from_the_stack_with_no_layer": -0.613}, "r2SCAN": {"vacuum_step_hafnia_less_silica_eV": 0.062, "slab_gap_eV": 4.062, "highest_filled_state_shares": {"O": 0.95, "Si": 0.0, "Hf": 0.05, "Li": 0.0, "Ca": 0.0}, "lowest_empty_state_shares": {"O": 0.7, "Si": 0.22, "Hf": 0.01, "Li": 0.04, "Ca": 0.02}, "threshold_shift_V": -1.013, "largest_force_left_eV_per_angstrom": 0.102, "dopants": {"Ca": {"effective_coordination_number": 4.47, "oxygen_bond_angstrom": 2.321, "share_of_its_oxygens_on_Si": 0.62, "share_of_its_oxygens_on_Hf": 0.5}, "Li": {"effective_coordination_number": 3.02, "oxygen_bond_angstrom": 1.944, "share_of_its_oxygens_on_Si": 0.53, "share_of_its_oxygens_on_Hf": 0.59}}, "Si_O_Si_bridges": 40, "oxygens_on_one_Si": 16, "O_O_bonds": 0}, "structure_from_the_learned_potentials": {"cell_angstrom": [10.5, 10.5, 28.0], "elements": "O O O O Si O O Si O O O Si O O Si O O Si O O O O O O O O O O Si O Si O Si O O Si O Si O O O O Si O Si O O Si O O Si Si Si O O Si O O O O O Si Si O Si Si O Si Si Si O O O O O O O O O O Hf Hf Hf Hf Hf O Hf O O Hf Hf O O O O O O O O Hf O O O Hf Hf O Hf O O Hf Hf O Hf O O Hf O O O O O O Hf O O Hf Hf Hf O O Hf Hf Hf O Hf O O O O O O O O O Li Li Li O Li Li O O Ca Li Ca O O", "tags": "0100001010110000100011001011011001110111011010101010100011111110001101102121212122212111221212222211221212211112222121111221121121112222111112211111111111111", "positions_angstrom": [[1.927, 1.31, 7.787], [5.468, 7.042, 11.676], [3.949, 4.829, 6.016], [0.362, 1.265, 5.666], [1.901, 1.433, 6.154], [4.692, 8.739, 5.532], [7.155, 5.894, 16.619], [2.369, 4.428, 6.146], [9.959, 1.116, 11.731], [0.579, 6.617, 7.59], [0.689, 6.303, 11.947], [6.19, 6.976, 10.227], [9.398, 4.539, 7.367], [5.057, 4.369, 8.216], [8.849, 8.543, 6.211], [2.846, 0.21, 5.64], [0.442, 9.118, 12.022], [0.757, 1.27, 8.903], [10.086, 7.746, 5.49], [2.122, 8.178, 6.011], [8.975, 9.766, 10.124], [5.73, 4.905, 14.618], [7.41, 8.107, 5.579], [7.438, 3.297, 8.592], [5.611, 2.977, 10.422], [5.612, 6.641, 6.825], [5.053, 7.699, 9.337], [2.658, 7.845, 11.296], [5.364, 5.053, 6.786], [8.741, 5.332, 11.834], [4.28, 5.029, 13.881], [6.166, 9.104, 7.65], [8.04, 3.655, 7.115], [0.301, 3.761, 12.084], [10.481, 5.039, 9.709], [8.996, 8.274, 9.411], [9.86, 1.13, 8.099], [10.269, 10.207, 10.986], [6.896, 3.332, 12.699], [0.898, 2.462, 9.979], [2.357, 2.89, 5.592], [7.672, 7.632, 10.068], [7.217, 7.251, 15.616], [6.804, 4.389, 6.304], [0.661, 2.268, 11.596], [1.598, 4.3, 7.601], [1.84, 1.71, 12.52], [5.981, 8.136, 6.342], [9.222, 1.498, 15.079], [1.528, 5.65, 5.391], [5.465, 2.959, 12.102], [9.491, 1.085, 6.512], [6.168, 4.014, 9.331], [8.904, 10.156, 6.06], [3.611, 9.394, 7.838], [0.962, 7.053, 6.072], [5.032, 1.426, 12.285], [10.489, 7.761, 9.95], [6.53, 5.425, 9.976], [0.992, 10.475, 9.901], [3.797, 6.579, 13.482], [7.679, 1.291, 15.543], [4.064, 7.644, 12.272], [8.875, 8.168, 7.786], [4.966, 9.235, 8.729], [0.256, 5.11, 8.105], [4.328, 9.111, 12.845], [10.23, 5.12, 11.335], [3.306, 9.262, 6.238], [1.004, 7.725, 11.279], [4.98, 10.315, 9.873], [8.444, 2.309, 6.292], [2.5, 6.544, 22.547], [9.483, 7.828, 18.846], [2.496, 1.294, 22.55], [7.724, 0.214, 16.884], [5.998, 8.984, 22.606], [9.364, 5.337, 18.921], [4.245, 1.334, 20.596], [4.342, 0.258, 16.901], [9.499, 5.173, 21.075], [4.248, 2.587, 22.18], [0.749, 7.836, 22.177], [7.734, 4.96, 13.551], [7.747, 7.837, 22.177], [9.429, 2.583, 17.982], [0.589, 6.383, 18.445], [6.035, 2.742, 18.535], [7.747, 1.337, 20.595], [0.748, 2.586, 22.178], [9.917, 3.303, 16.181], [2.499, 8.984, 22.609], [2.572, 9.76, 15.148], [0.75, 4.058, 20.789], [0.744, 1.335, 20.594], [2.498, 3.735, 22.607], [9.497, 6.541, 22.548], [7.745, 6.586, 20.593], [4.208, 5.327, 16.998], [2.385, 9.62, 17.084], [5.996, 6.543, 22.547], [9.498, 3.732, 22.601], [2.496, 5.786, 18.923], [2.5, 10.423, 21.081], [9.658, 9.34, 17.527], [5.998, 1.294, 22.55], [5.998, 5.173, 21.076], [7.693, 6.895, 14.148], [3.919, 8.285, 17.514], [7.834, 6.681, 18.5], [4.183, 1.622, 18.443], [7.748, 9.309, 20.79], [5.998, 10.423, 21.08], [9.499, 8.981, 22.601], [5.999, 3.735, 22.604], [7.791, 1.597, 18.522], [4.246, 6.584, 20.59], [5.904, 8.211, 15.629], [9.24, 0.073, 18.994], [0.559, 0.07, 16.827], [6.059, 5.351, 18.878], [4.248, 4.057, 20.79], [4.248, 7.835, 22.177], [3.026, 4.45, 14.694], [2.57, 2.807, 18.305], [7.748, 2.587, 22.178], [5.787, 9.412, 17.319], [5.911, 4.129, 16.983], [4.248, 9.307, 20.791], [2.653, 0.166, 18.89], [2.583, 3.985, 16.682], [4.38, 6.625, 18.509], [9.5, 10.422, 21.078], [0.752, 9.309, 20.791], [2.498, 5.172, 21.077], [7.748, 4.059, 20.788], [4.414, 2.826, 16.519], [0.99, 8.086, 17.402], [6.024, 0.176, 18.942], [0.714, 4.896, 16.973], [9.105, 4.393, 14.755], [9.498, 1.29, 22.55], [0.747, 6.584, 20.593], [4.366, 4.104, 12.508], [1.838, 3.424, 13.736], [4.765, 1.354, 15.377], [5.736, 10.421, 13.262], [6.174, 7.906, 18.587], [4.023, 8.556, 14.732], [0.957, 1.642, 18.725], [7.379, 2.745, 16.305], [1.238, 2.726, 15.567], [0.878, 0.628, 14.607], [6.051, 1.096, 10.448], [3.349, 0.161, 11.499], [8.273, 8.062, 16.613], [6.465, 0.753, 14.695]]}, "structure_after_r2SCAN": {"cell_angstrom": [10.5, 10.5, 28.0], "elements": "O O O O Si O O Si O O O Si O O Si O O Si O O O O O O O O O O Si O Si O Si O O Si O Si O O O O Si O Si O O Si O O Si Si Si O O Si O O O O O Si Si O Si Si O Si Si Si O O O O O O O O O O Hf Hf Hf Hf Hf O Hf O O Hf Hf O O O O O O O O Hf O O O Hf Hf O Hf O O Hf Hf O Hf O O Hf O O O O O O Hf O O Hf Hf Hf O O Hf Hf Hf O Hf O O O O O O O O O Li Li Li O Li Li O O Ca Li Ca O O", "tags": "0100001010110000100011001011011001110111011010101010100011111110001101102121212122212111221212222211221212211112222121111221121121112222111112211111111111111", "positions_angstrom": [[1.927, 1.31, 7.787], [5.422, 7.086, 11.662], [3.949, 4.829, 6.016], [0.362, 1.265, 5.666], [1.901, 1.433, 6.154], [4.692, 8.739, 5.532], [6.877, 6.039, 16.552], [2.369, 4.428, 6.146], [9.898, 1.134, 11.68], [0.579, 6.617, 7.59], [0.645, 6.314, 11.934], [6.154, 6.983, 10.224], [9.398, 4.539, 7.367], [5.057, 4.369, 8.216], [8.849, 8.543, 6.211], [2.846, 0.21, 5.64], [0.394, 9.121, 11.997], [0.757, 1.27, 8.903], [10.086, 7.746, 5.49], [2.122, 8.178, 6.011], [8.945, 9.772, 10.104], [5.549, 4.941, 14.561], [7.41, 8.107, 5.579], [7.438, 3.297, 8.592], [5.571, 2.976, 10.394], [5.612, 6.641, 6.825], [5.028, 7.69, 9.308], [2.607, 7.862, 11.221], [5.364, 5.053, 6.786], [8.668, 5.412, 11.806], [4.109, 5.043, 13.812], [6.166, 9.104, 7.65], [8.04, 3.655, 7.115], [0.186, 3.776, 12.061], [10.453, 5.048, 9.701], [8.964, 8.278, 9.409], [9.86, 1.13, 8.099], [10.233, 10.215, 10.97], [6.787, 3.407, 12.661], [0.877, 2.476, 9.96], [2.357, 2.89, 5.592], [7.628, 7.646, 10.044], [6.971, 7.385, 15.549], [6.804, 4.389, 6.304], [0.59, 2.297, 11.571], [1.598, 4.3, 7.601], [1.75, 1.748, 12.512], [5.981, 8.136, 6.342], [8.985, 1.619, 15.016], [1.528, 5.65, 5.391], [5.366, 2.991, 12.07], [9.491, 1.085, 6.512], [6.164, 4.013, 9.333], [8.904, 10.156, 6.06], [3.611, 9.394, 7.838], [0.962, 7.053, 6.072], [4.942, 1.452, 12.227], [10.449, 7.755, 9.931], [6.493, 5.429, 9.989], [0.975, 10.478, 9.898], [3.667, 6.591, 13.392], [7.448, 1.431, 15.5], [3.992, 7.671, 12.23], [8.875, 8.168, 7.786], [4.966, 9.235, 8.729], [0.256, 5.11, 8.105], [4.212, 9.14, 12.811], [10.154, 5.155, 11.326], [3.306, 9.262, 6.238], [0.961, 7.73, 11.257], [4.971, 10.306, 9.877], [8.444, 2.309, 6.292], [2.219, 6.654, 22.476], [9.215, 7.946, 18.788], [2.215, 1.405, 22.479], [7.464, 0.341, 16.817], [5.717, 9.095, 22.535], [9.085, 5.448, 18.834], [3.964, 1.445, 20.525], [4.074, 0.381, 16.823], [9.218, 5.283, 21.005], [3.967, 2.698, 22.109], [0.468, 7.947, 22.107], [7.559, 5.079, 13.496], [7.466, 7.948, 22.106], [9.204, 2.679, 17.945], [0.318, 6.492, 18.382], [5.781, 2.85, 18.471], [7.466, 1.447, 20.524], [0.467, 2.697, 22.108], [9.681, 3.422, 16.154], [2.218, 9.095, 22.538], [2.32, 9.85, 15.079], [0.469, 4.169, 20.719], [0.463, 1.446, 20.523], [2.217, 3.846, 22.536], [9.216, 6.652, 22.477], [7.464, 6.697, 20.522], [3.958, 5.458, 16.912], [2.121, 9.725, 17.021], [5.715, 6.654, 22.477], [9.217, 3.843, 22.53], [2.225, 5.886, 18.832], [2.219, 10.533, 21.01], [9.402, 9.45, 17.462], [5.717, 1.405, 22.479], [5.717, 5.284, 21.006], [7.459, 7.01, 14.082], [3.658, 8.395, 17.444], [7.569, 6.803, 18.443], [3.92, 1.732, 18.38], [7.467, 9.42, 20.719], [5.717, 10.534, 21.009], [9.218, 9.092, 22.53], [5.718, 3.845, 22.534], [7.539, 1.711, 18.464], [3.965, 6.695, 20.52], [5.67, 8.36, 15.546], [8.961, 0.176, 18.921], [0.302, 0.178, 16.756], [5.786, 5.461, 18.804], [3.967, 4.168, 20.72], [3.967, 7.946, 22.107], [2.836, 4.505, 14.614], [2.305, 2.927, 18.233], [7.467, 2.698, 22.108], [5.503, 9.53, 17.267], [5.663, 4.245, 16.923], [3.967, 9.418, 20.72], [2.392, 0.273, 18.814], [2.339, 4.113, 16.632], [4.114, 6.734, 18.44], [9.219, 10.533, 21.007], [0.471, 9.42, 20.72], [2.217, 5.283, 21.007], [7.466, 4.17, 20.718], [4.165, 2.947, 16.469], [0.737, 8.197, 17.36], [5.746, 0.285, 18.87], [0.456, 5.012, 16.899], [8.891, 4.533, 14.716], [9.217, 1.401, 22.48], [0.466, 6.694, 20.522], [4.237, 4.119, 12.435], [1.603, 3.493, 13.739], [4.523, 1.488, 15.327], [5.591, 10.458, 13.274], [5.903, 8.011, 18.508], [3.788, 8.676, 14.69], [0.657, 1.796, 18.665], [7.177, 2.888, 16.268], [0.992, 2.84, 15.505], [0.639, 0.734, 14.573], [5.993, 1.093, 10.522], [3.265, 0.199, 11.487], [8.046, 8.186, 16.518], [6.223, 0.934, 14.643]]}, "run_times": ["melt and quench of 2 cells with the learned potential PET-MAD, 64 runs (157 atoms): 1,968 to 5,883 s each on 4 vCPUs (AMD EPYC, Intel Xeon).", "r²SCAN relaxation, 127 runs (157 atoms): 94 to 970 s each on 16 vCPUs (AMD EPYC, Intel Xeon).", "HSE06 single point, 4 runs (157 atoms): 369 to 795 s each on 16 vCPUs (AMD EPYC, Intel Xeon)."]}